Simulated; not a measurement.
{"formula": "Cu3Mn4O12", "space_group": "Im-3", "property": "relaxed structure and formation energy", "method": {"name": "r²SCAN+U (U = 1.7 eV on Mn)", "program": "dft", "known_error": "On oxides and halides with a U in our tests, it missed measured formation enthalpies by 0.03 eV per atom and volumes by 1% on average. Its competing phases and elements may have used any of our builds. Put on one zero, their energies agreed within 0.13 meV per atom in nine of ten, but about one magnetic run in fifty ended in another state."}, "notes": ["A learned potential took the relaxation's first steps, and DFT finished it. No distortion of lower symmetry was looked for, except any that an order of spins or orbitals brings, so the crystal may be unstable against one.", "The hull is built from a list of measured and predicted phases of these elements, in the same method. Most of those were relaxed by a learned potential and then loosely by DFT, which in a few left the potential's cell as it was.", "The energies of the metals with a U, and of O₂, F₂ and Cl₂, each have a shift that is fitted to measured formation enthalpies.", "The states at the Fermi level are averaged over about 0.1 eV.", "The formation energy is relative to fcc Cu, Mn's fitted energy and O₂'s fitted energy.", "Our list of phases has no other structure of this formula, so none was compared.", "The relaxed crystal is itself among the listed phases, one from the Materials Project.", "r²SCAN binds monovalent Cu in oxides too weakly against divalent Cu and the metal, by about 0.1 eV for each Cu atom in our test against measurement. So it makes Cu₂O unstable against CuO and Cu, though the real one is stable.", "r²SCAN+U can choose the wrong magnetic order, or give one to a crystal that really has none."], "caution": "Some of these results are doubtful; see the notes after them.", "values": {"formation_energy_eV_per_atom": -1.384, "energy_above_hull_meV_per_atom": 53, "band_gap_eV": 0.0, "states_at_fermi_level_per_eV_per_atom": 0.26, "unenhanced_sommerfeld_coefficient_mJ_per_K2_per_mol_of_atoms": 0.61, "density_g_per_cm3": 5.55, "volume_Å3_per_atom": 9.49, "magnetic_order": "ferrimagnetic", "kind_of_order_is_decided_in_this_method": true, "net_moment_μB_per_formula_unit": 0.72, "dimensions_of_bonding": 3, "is_polar": false, "nearest_neighbours_Å": {"Cu–O": 1.85, "Mn–O": 1.9}, "neighbours": {"Cu": "8 O (4 at 1.85 and 4 at 2.62 Å) [CuO₄ square]", "Mn": "6 O at 1.90 Å [MnO₆ octahedron]", "O": "2 Cu at 1.85 and 2.62 Å and 2 Mn at 1.90 Å"}, "shortest_distances_of_other_pairs_Å": {"Cu–Mn": 3.08, "Cu–Cu": 3.56, "Mn–Mn": 3.56}, "lowest_mixture_of_other_formulas": [{"formula": "MnO2", "space_group": "P4_2/mnm", "share_of_atoms": 0.632, "formation_energy_eV_per_atom": -1.836, "structure_is_from": "the Materials Project"}, {"formula": "Cu3O4", "space_group": "P2_1/c", "share_of_atoms": 0.368, "formation_energy_eV_per_atom": -0.753, "structure_is_by_analogy": true}], "energy_above_that_mixture_meV_per_atom": 53}, "structure": {"cell": {"a": 7.117}, "sites": [["Cu", "6b", 0, 0.5, 0.5], ["Mn", "8c", 0.25, 0.25, 0.25], ["O", "24g", 0, 0.1817, 0.3138]], "relaxed_in": "r²SCAN+U (U = 1.7 eV on Mn)", "before_relaxation": {"source": "a calculated one from the Alexandria database", "space_group": "Im-3", "cell": {"a": 7.285}, "sites": [["Cu", "6b", 0, 0.5, 0.5], ["Mn", "8c", 0.25, 0.25, 0.25], ["O", "24g", 0, 0.1793, 0.3174]]}}, "notes_on_the_results": {"notes": ["Through its 8 O, Cu shares edges with 4 Cu and 8 Mn. Through its 6 O, Mn shares edges with 6 Cu, and corners with 6 Mn (Mn–O–Mn 139°).", "In its magnetic order, a distortion strains the crystal by up to 0.5% and shifts atoms by up to 0.01 Å, which is averaged out in the structure that is given. Before that averaging, Mn has 6 O (2 at 1.88, 2 at 1.90 and 2 at 1.91 Å).", "Occupations of the d shells' natural orbitals, out of 1 for each spin, with U = 1.7 eV on Mn: Mn, majority 0.99, 0.98 × 2, 0.50, 0.47 and minority 0.31, 0.30, 0.16, 0.14, 0.13.", "The electrons with a U may settle in several states, and this is the lowest that a search found in this cell.", "It has no gap, as the valence and conduction bands overlap, by at least 0.68 eV.", "The crystal comes out as a metal with its U, which suits insulators: a U favours moments, and an order of charges or orbitals that would open a gap can be missed."]}, "run_times": {"relaxation_and_ground_state": ["The learned potential PET-OMat, first guess at the structure, which DFT may not use (19 atoms): 14 s on 4 vCPUs (AMD EPYC).", "r²SCAN+U single point, 19 runs (19 atoms): from 10 s (5×5×5 k-mesh, light settings) to 1.8 min (5×5×5 k-mesh, spin-polarised, light settings) on 4 vCPUs (AMD EPYC), summing to 10 min.", "r²SCAN+U single point, 13 runs (spin-polarised): from 10 s (19 atoms, 5×5×5 k-mesh, light settings) to 93 s (19 atoms, 8×8×8 k-mesh) on 16 vCPUs (AMD EPYC), summing to 8.6 min.", "r²SCAN+U search for the lowest filling of the orbitals, 2 runs (19 atoms, spin-polarised, light settings): 20 s (16 k-points) and 28 s (3×3×3 k-mesh) on 4 vCPUs (AMD EPYC).", "r²SCAN+U relaxation, 4 runs (spin-polarised): from 13 s (19 atoms, 6×6×6 k-mesh, 5 steps) to 63 s (38 atoms, 108 k-points, 5 steps) on 16 vCPUs (AMD EPYC), summing to 3.0 min.", "r²SCAN+U single point (38 atoms, 54 k-points, spin-polarised, light settings): 32 s on 16 vCPUs (AMD EPYC).", "r²SCAN+U single point with band energies, 3 runs (19 atoms, 8×8×8 k-mesh, spin-polarised): from 37 s (bands at 19 k-points) to 74 s (bands at 364 k-points) on 16 vCPUs (AMD EPYC), summing to 2.5 min.", "Together these used 4.6 vCPU-hours."]}}